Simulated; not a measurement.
{"formula": "Ba6MgSi2", "space_group": "Immm", "property": "altermagnetism and spin splitting", "method": {"name": "r²SCAN", "program": "dft", "known_error": "Its classing of a given order agreed with a second analysis for all 137 antiferromagnets in our tests, so it is as sure as the calculated order and structure."}, "caution": "The crystal's structure or ground state is in some doubt; see the notes after the results.", "values": {"is_altermagnet": false, "largest_spin_moment_within_a_sphere_μB": 0.15}, "structure": {"cell": {"a": 11.66, "b": 11.5, "c": 12.012}, "sites": [["Ba", "8l", 0, 0.3073, 0.319], ["Ba", "8m", 0.2177, 0, 0.2235], ["Ba", "8n", 0.18, 0.2943, 0], ["Mg", "2a", 0, 0, 0], ["Mg", "2c", 0.5, 0.5, 0], ["Si", "4e", 0.392, 0, 0], ["Si", "4j", 0.5, 0, 0.3974]], "relaxed_in": "r²SCAN", "starting_structure": "a calculated one from the Alexandria database"}, "ground_state": {"method": "r²SCAN", "program": "dft", "energy_above_hull_meV_per_atom": 52, "magnetic_order": "antiferromagnetic"}, "notes_on_the_results": {"notes": ["In the calculated order, spins are opposed in half of the Mg2–Mg2 pairs at 10.15 Å and in all at 11.50 Å. An element's sites are numbered as they come in the structure. The real crystal's pattern can be another.", "It isn't an altermagnet, since a translation takes one spin's atoms to the other's, which makes the two spins' bands the same at every k-point. None of the orders that were searched is one.", "The remaining notes are on the crystal's structure and ground state.", "DFT often gives a metal weak moments that the real one lacks, so this one's may not be real.", "In its magnetic order, a distortion strains the crystal by up to 0.5% and shifts atoms by up to 0.03 Å, which is averaged out in the structure that is given."]}}